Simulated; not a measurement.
{"formula": "Sr4SnO6", "space_group": "R-3c", "property": "surface energy and band edges", "of": {"face": "(0 2 -2 1)", "terminations": ["O, with Sr2O (out of Sr2O2) at 0.65 Å and O at 1.05 Å beneath it as cut", "O (out of Sr2O2), with O at 0.45 Å and Sr at 0.96 Å beneath it as cut"]}, "method": {"name": "r²SCAN on a slab, with HSE06 for the band edges that are marked so", "program": "dft", "known_error": "In our tests on ten faces, ionisation energies were on average 0.4 eV off in HSE06 and 0.8 in r²SCAN, and up to 1.1 and 1.7 too low (MgO), and seven faces' affinities 0.3 and 0.4 eV off on average, and up to 0.9 and 1.2; the surface energy is untested."}, "notes": ["The band edges are the crystal's own, and leave out the face's states in the gap, which either side may hold.", "The cut isn't flat, but goes round some atoms.", "The cut breaks 26.1 Sr–O (2.48 to 2.88 Å) and 1.2 Sn–O (2.10 Å) bonds per nm², for the two new faces together.", "The slab's two sides differ, so its energy and stress are their means, and any pair of numbers is in the order of the terminations.", "The slab is bare and stoichiometric. A learned potential (PET-OMat) chose its cut and starting positions, from which r²SCAN relaxed it, with its middle held. A reconstruction may have been missed.", "The values leave out spin–orbit coupling.", "The remaining notes are on the crystal's structure and ground state.", "The gap in r²SCAN is typically 20 to 30% too narrow, by our tests."], "caution": "Some of these results are doubtful; see the notes after them.", "values": {"mean_surface_energy_J_per_m2": 1.16, "ionisation_energy_eV": [4.77, 5.31], "electron_affinity_eV": [1.03, 1.57], "ionisation_energy_hse06_eV": [5.46, 6.0], "electron_affinity_hse06_eV": [0.77, 1.31], "filled_surface_states_above_valence_top_eV": 0.64, "empty_surface_states_below_conduction_bottom_eV": 0.63, "mean_tensile_surface_stress_averaged_over_directions_N_per_m": 0.4, "outer_atoms_move_out_from_slab_middle_A": [{"O": -0.13}, {"O": 0.0}]}, "structure": {"cell": {"a": 9.895, "c": 12.044}, "sites": [["Sr", "6a", 0, 0, 0.25], ["Sr", "18e", 0.3597, 0, 0.25], ["Sn", "6b", 0, 0, 0], ["O", "36f", 0.0275, 0.1851, 0.3987]], "relaxed_in": "r²SCAN", "starting_structure": "a calculated one from the Alexandria database", "slab": {"atoms": 110, "thickness_A": 20.2, "surface_cell": {"a": 9.85, "b": 9.85, "gamma": 119.7}}}, "ground_state": {"method": "r²SCAN", "program": "dft", "energy_above_hull_meV_per_atom": 25, "magnetic_order": "none"}, "notes_on_the_results": {"notes": ["Another cut of this face, which the learned potential puts about as low or lower, wasn't calculated to the end or failed a check."]}, "run_times": {"this_property": ["The learned potential PET-OMat, first guess at the structure, which DFT may not use (22 atoms): 10 s on 4 vCPUs (AMD EPYC).", "The learned potential PET-OMat, screening and relaxations of candidate slabs, 3 runs (at most 128 atoms): from 56 s (1 face) to 7.1 min (12 faces) on 16 vCPUs, summing to 12 min.", "r²SCAN relaxation in a fixed cell (66 atoms, 6 k-points, cell with vacuum, 5 steps): 87 s on 4 vCPUs (Intel Xeon Platinum 8488C).", "r²SCAN relaxation in a fixed cell, 5 runs (cell with vacuum): from 28 s (66 atoms, 4 k-points, 7 steps) to 59 s (110 atoms, 4 k-points, 6 steps) on 16 vCPUs (AMD EPYC), summing to 3.3 min.", "r²SCAN single point, 10 runs (cell with vacuum): from 11 s (66 atoms, 4 k-points) to 1.8 min (110 atoms, 9 k-points) on 16 vCPUs, summing to 7.2 min.", "r²SCAN single point, 5 runs: from 14 s (22 atoms, 36 k-points) to 2.3 min (44 atoms, 9 k-points, cell with vacuum) on 4 vCPUs (Intel Xeon), summing to 4.1 min.", "r²SCAN single point with band energies, 3 runs (9 k-points, cell with vacuum): from 51 s (66 atoms, bands at 20 k-points) to 3.2 min (110 atoms, bands at 14 k-points) on 16 vCPUs (AMD EPYC), summing to 5.3 min.", "r²SCAN single point with band energies (22 atoms, 3×3×3 k-mesh, bands at 1 k-point): 13 s on 4 vCPUs (Intel Xeon).", "HSE06 single point with band energies (22 atoms, 3×3×3 k-mesh, bands at 3 k-points): 28 s on 16 vCPUs (AMD EPYC).", "HSE06 single point, 3 runs (4 k-points, cell with vacuum): from 28 s (44 atoms) to 4.2 min (66 atoms) on 16 vCPUs, summing to 5.5 min.", "Together these used 9.6 vCPU-hours.", "These runs were for 4 cuts of its faces together."]}}